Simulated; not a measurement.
{"formula": "Sc2Pt3Cu2", "space_group": "C2/m", "property": "optical response and colour of a metal", "method": {"name": "r²SCAN", "program": "dft", "known_error": "In our tests on 21 metals, its reflectance near 633 nm missed the measured one by 4 percentage points in the median, but by 19 to 28 in copper, TiN and AuAl₂, and in an earlier test by 38 in VN."}, "notes": ["The spectrum is that of independent particles, without local fields or spin–orbit coupling. The free electrons' damping isn't calculated, but taken as 0.1 eV. The transitions between bands are smeared by 0.1 eV, and their lifetimes, which would smooth peaks and dips, are left out.", "A reflectance is a flat surface's at normal incidence, and the colour is that of its mirror reflection in daylight. They and ε are means over polarisations. The film is free-standing and has that mean ε, and the sunlight is AM1.5G. The sphere is far smaller than the wavelength, and a value for a range is a mean over photon energy.", "r²SCAN puts the filled d bands of Cu too high, so any transitions from them begin too low, in a true metal by some tenths of an eV.", "The lowest plasmon is taken as the first energy at which ε₁ rises through zero with an ε₂ under 2, or under 5 if that zero is sharp. The strongest peak of energy loss can lie far higher. Over 8 eV ε₁ often grazes zero, so the plasmon can be many eV wide, and another zero could have counted. Its energy hasn't been tested against measurement."], "structure": {"cell": {"a": 7.84, "b": 4.521, "c": 7.281, "beta": 120.29}, "sites": [["Sc", "4i", 0.2539, 0, 0.8271], ["Pt", "2a", 0, 0, 0], ["Pt", "4i", 0.4585, 0, 0.2772], ["Cu", "4i", 0.1893, 0, 0.406]], "relaxed_in": "r²SCAN", "starting_structure": "a calculated one from the Alexandria database"}, "values": {"unscreened_plasma_energy_of_free_electrons_eV": 4.88, "least_unscreened_plasma_energy_over_polarisations_eV": 4.07, "polarisation_of_plasmon_and_onset": "in the direction in which the crystal conducts best", "lowest_plasmon_eV": 11.1, "interband_onset_eV": null, "reflectance_percent": {"450 nm": 44, "550 nm": 53, "633 nm": 60, "650 nm": 60}, "permittivity_at_633_nm": {"ε1": -6.3, "ε2": 19}, "interband_ε2": {"0.5 eV": 61, "0.75 eV": 41, "1 eV": 26, "1.25 eV": 24, "1.5 eV": 24, "2 eV": 17, "3 eV": 11, "5 eV": 11}, "plasmonic_quality_−ε1/ε2_at_633_nm": 0.33, "colour_CIELAB": {"L*": 78, "a*": 3, "b*": 9, "C*": 10}, "sunlight_absorbed_by_an_opaque_piece_percent": 41, "daylight_through_a_10_nm_film_percent": 30, "width_of_hyperbolic_range_eV": 0.0, "absorption_of_a_small_sphere_in_water_um2_per_um3": {"400 to 700 nm": 19, "700 to 1350 nm": 5.5}, "mean_interband_ε2_from_800_to_2500_nm": 33}, "ground_state": {"method": "r²SCAN", "program": "dft", "energy_above_hull_meV_per_atom": 106, "magnetic_order": "none"}, "notes_on_the_results": {"notes": ["The free electrons' plasma energy is 4.88 eV (5.7 at 58° from c, 4.8 at 27° from a and 4.1 along b). The plasmon is given for light polarised in the direction in which the crystal conducts best. That polarisation's ε₁ first rises through zero at 2.95 eV, but with an ε₂ of 9.3 that is too damped to count as a plasmon. The lowest zero that is sharp, or has little loss, is the plasmon at 11.10 eV.", "For light polarised in the direction in which the crystal conducts best, the ε₂ of the transitions between bands is already over 1 at 0.3 eV, the lowest energy that is looked at, so no onset is given. A clear window, in which it stays under 1 just above the plasmon, is looked for only where the plasmon lies under 5 eV.", "At 633 nm, depending on the polarisation, the reflectance runs from 56 to 66%, a contrast of 10 points.", "The absorption of a small sphere of it in water has no strong, clear peak between 0.5 and 5 eV, but rises to 49 μm² per μm³ by 5 eV. The sphere's plasmon needs ε₁ near −3.5 and a small ε₂.", "From 2.30 eV to 3.06 eV, ε₁ is negative for one polarisation and positive for another, and that is the widest of several such stretches. But to count as hyperbolic it has to be larger in size than ε₂ in both, and no such range is 0.05 eV wide. Within that stretch it comes nearest at 2.84 eV, where ε is −1.5 + 9.2i nearly perpendicular to the ab plane and 2.0 + 12i at 3° from a."]}, "run_times": {"this_property": ["r²SCAN single point with independent-particle optics (7 atoms, 576 k-points, 288-point k-mesh for the optics, 117 bands, k·p interpolation between the k-points): 2.1 min on 4 vCPUs (Intel Xeon)."]}}